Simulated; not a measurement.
{"formula": "K2Rh2USe6", "space_group": "C2/m", "property": "refractive index and optical absorption", "method": {"name": "r²SCAN+rVV10 by independent particles, moved to HSE06's gap, without excitons, local fields, phonons or spin–orbit coupling", "program": "dft", "known_error": "We have no test on magnets, and in our tests on 54 other crystals with direct gaps over 1.2 eV, it missed the refractive index measured below the gap by 3% on average."}, "notes": ["Spin–orbit coupling, which is left out, splits a partly filled f shell, and may change the gap and this spectrum markedly.", "The onsets share the error of HSE06's gap. We have no test on such magnets, and in our tests on four magnetic dioxides of actinides HSE06 missed the measured gap by 0.3 eV on average.", "The remaining notes are on the crystal's structure and ground state.", "A partly filled 5f shell has several states in r²SCAN, and a calculation can end in one that is up to 0.1 eV per atom above the lowest, with another gap and another ranking of the magnetic orders.", "The ground state's moments on uranium are the spins alone, without the orbital moments that spin–orbit coupling brings. The real moments on uranium, and their order, may be quite different, or they may vanish.", "r²SCAN puts the filled 5f levels of uranium too high and the empty ones too low, so the real gap may be much wider than r²SCAN's.", "The ground state's band edges weren't searched for again with spin–orbit coupling, so its gap with that may be too wide. The ground state's two gaps alone don't show whether spin–orbit coupling has inverted the bands.", "With spin–orbit coupling a gap in r²SCAN+rVV10 is usually too narrow, unless the bands are inverted, so it needn't be nearer the real one than the gap without.", "r²SCAN+rVV10 can choose the wrong magnetic order, or give one to a crystal that really has none."], "caution": "Some of these results are doubtful; see the notes after them.", "structure": {"cell": {"a": 6.34, "b": 11.391, "c": 8.094, "beta": 104.08}, "sites": [["K", "4g", 0, 0.1551, 0], ["Rh", "4h", 0, 0.3347, 0.5], ["U", "2c", 0, 0, 0.5], ["Se", "4i", 0.3141, 0, 0.3077], ["Se", "8j", 0.2387, 0.1846, 0.6884]], "relaxed_in": "r²SCAN+rVV10", "starting_structure": "a calculated one from the Alexandria database"}, "values": {"refractive_index_at_long_wavelengths": 2.77, "electronic_permittivity": 7.65, "refractive_index_at_589_nm": 3.24, "refractive_index_at_589_nm_by_polarisation": {"perpendicular to the ab plane": 2.65, "at 17° from b": 3.4, "at 17° from a": 3.58}, "birefringence_at_long_wavelengths": 0.449, "birefringence_at_589_nm": 0.929, "abbe_number": null, "onset_of_direct_absorption_at_1_per_μm_eV": 1.81, "onset_above_band_gap_eV": 0.17, "onset_of_direct_absorption_at_10_per_μm_eV": 2.4, "direct_absorption_at_589_nm_per_μm": 1.6, "efficiency_of_an_ideal_solar_cell_0.5_μm_thick_by_direct_absorption_percent": 22.7}, "ground_state": {"method": "r²SCAN+rVV10", "program": "dft", "energy_above_hull_meV_per_atom": 42, "magnetic_order": "antiferromagnetic"}, "notes_on_the_results": {"notes": ["Every transition is moved up by 1.26 eV, which makes the least direct gap 1.70 eV, as in HSE06. The band gap in HSE06 is 1.64 eV, and without phonons nothing is absorbed between the two.", "The transition across r²SCAN+rVV10's least direct gap is forbidden or nearly so: its Kane energy 2|p|²/m is under 0.01 eV. The first transition at that point whose mean Kane energy is 1 eV or more lies 2.21 eV higher.", "Some polarisation reaches 1 per μm at 1.75 eV, and at 2.42 eV all of them do, a spread of 0.66 eV. The first polarisation lies at 30° from b and the last nearly perpendicular to the ab plane, 87° apart. In between, the strongest absorption falls back to 1.6 per μm, at 1.90 eV.", "Up to 9 eV, the mean ε₂, smoothed by 0.1 eV, has peaks of 4.6 at 2.5 eV, 11 at 4.3 eV and 6.2 at 6.8 eV.", "Light of 589 nm lies above the direct gap, so the index there is the real part of a complex one, which we haven't tested and which can change fast with the wavelength. The mean index rises by 0.0979 from 656 to 486 nm, for an Abbe number of 22.9, which doesn't count, since the crystal absorbs at or near those wavelengths.", "Sunlight (AM1.5G) offers 24.3 mA/cm² above the band gap of 1.64 eV, of which a film 500 nm thick on a mirror, with no reflection at its front, absorbs 18.4 by direct transitions. With only the radiative loss of a perfect absorber with that gap, a film's efficiency would be 22.7%. That is as uncertain as the absorption near the edge.", "The shift exceeds the gap that it corrects, so the strength of the absorption near the edge is uncertain. Where that absorption is strong, the index is uncertain too, even at long wavelengths. In a magnet one shift for all transitions is crude, and those within an ion's own shell, which colour many such crystals, are missing. With uranium, spin–orbit coupling could lower the edge by anything from almost nothing to about 1.2 eV, and no value from this spectrum is corrected for that. If p, d or f levels of uranium form a band edge, spin–orbit coupling mixes them, which can brighten a weak or forbidden transition, though not one that parity forbids, and can shrink the spread between polarisations. r²SCAN+rVV10 misplaces the f levels of uranium, so the transitions from or to them are unreliable."]}, "run_times": {"this_property": ["HSE06 single point with band energies, 2 runs (22 atoms, 18 k-points, bands at 9 k-points, spin-polarised): 37 to 41 min each on 32 vCPUs (Intel Xeon).", "PBEsol+U single point, with its SCF unconverged (22 atoms, 8 k-points, spin-polarised): 9.2 min on 4 vCPUs (Intel Xeon).", "PBEsol+U single point (22 atoms, 8 k-points, spin-polarised): 5.5 min on 16 vCPUs (Intel Xeon).", "PBEsol+U single point (22 atoms, 8 k-points, spin-polarised): 1.7 min on 4 vCPUs (Intel Xeon).", "PBEsol+U search for the lowest filling of the orbitals (22 atoms, 8 k-points, spin-polarised, light settings): 3.6 min on 16 vCPUs (Intel Xeon).", "r²SCAN+rVV10 single point with independent-particle optics, with its SCF unconverged, 3 runs (22 atoms, 90 k-points, spin-polarised): from 18 min (147 empty bands) to 35 min (1 k-point for the optics, 72 empty bands) on 16 vCPUs (Intel Xeon), summing to 81 min.", "r²SCAN+rVV10 single point with independent-particle optics, 2 runs (22 atoms, 90 k-points, spin-polarised): 41 min (1 k-point for the optics, 72 empty bands) and 95 min (147 empty bands, k·p interpolation between the k-points) on 32 vCPUs (Intel Xeon).", "Together these used 139 vCPU-hours."]}}